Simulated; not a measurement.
{"formula": "ZnBeTe2", "space_group": "P-4m2", "property": "electronic permittivity and Born charges", "method": {"name": "HSE06 perturbation theory, with the ions held, on the structure from r²SCAN+rVV10", "program": "dft", "known_error": "In our tests of HSE06 on 19 crystals without moments, the electronic permittivity was typically 2% from the measured one, and at worst 35% too low."}, "notes": ["The indices and the reflectance, at normal incidence, hold well below the gap and above the vibrations, and the polarisability is by Clausius and Mossotti's relation. A single permittivity is a mean over directions, and the single index and the reflectance follow from the mean electronic permittivity. The principal indices are listed lowest first, and the birefringence is their spread.", "Tensors have x along a and y in the plane of a and b, and a Born tensor is that of the atom at its site's listed position, with a row for each direction of the field.", "The structure's stability wasn't tested in HSE06.", "The values leave out spin–orbit coupling.", "The remaining notes are on the crystal's structure and ground state.", "The gap in r²SCAN+rVV10 is typically 20 to 30% too narrow, by our tests.", "With spin–orbit coupling a gap in r²SCAN+rVV10 is usually too narrow, so it needn't be nearer the real one than the gap without."], "structure": {"cell": {"a": 4.132, "c": 5.899}, "sites": [["Zn", "1a", 0, 0, 0], ["Be", "1c", 0.5, 0.5, 0.5], ["Te", "2g", 0, 0.5, 0.2703]], "relaxed_in": "r²SCAN+rVV10", "starting_structure": "a calculated one, made by putting other elements into a structure from the Materials Project or the Crystallography Open Database and relaxing it with the learned potential PET-OMat"}, "values": {"electronic_permittivity": 7.08, "refractive_index": 2.66, "principal_refractive_indices": [2.657, 2.657, 2.669], "birefringence": 0.012, "reflectance_below_the_gap": 0.206, "electronic_polarisability_Å3_per_formula_unit": 16.1, "electronic_permittivity_tensor": [[7.06, 0, 0], [0, 7.06, 0], [0, 0, 7.13]], "born_charges_e": [{"site": "Zn", "mean": 1.92, "tensor": [[1.83, 0, 0], [0, 1.83, 0], [0, 0, 2.1]]}, {"site": "Be", "mean": 1.55, "tensor": [[1.64, 0, 0], [0, 1.64, 0], [0, 0, 1.35]]}, {"site": "Te", "mean": -1.73, "tensor": [[-1.82, 0, 0], [0, -1.65, 0], [0, 0, -1.73]]}]}, "ground_state": {"method": "r²SCAN+rVV10", "program": "dft", "energy_above_hull_meV_per_atom": 18, "magnetic_order": "none"}, "run_times": {"this_property": ["HSE06 single point (4 atoms, 36 k-points): 7 s on 16 vCPUs (AMD EPYC).", "HSE06 DFPT permittivity and Born charges with their ground state (4 atoms, 36 k-points, 800-point k-mesh for the field's response in a reduced basis, 1,960-point k-mesh for the sum of the electric susceptibility, 18-point k-mesh for the exact exchange in that response): 3.9 min on 16 vCPUs (AMD EPYC).", "Together these used 65 vCPU-minutes."]}}